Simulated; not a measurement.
{"series": "ZrF2* + H* → ZrF* + HF*, on the clean faces of conductors", "what_changes": "the face", "about": "These values are gathered from the members' own records, and the series may have further members that aren't given here. A pair of members is compared in the methods that have both. The methods disagree on it if two put it in opposite orders, each by more than any stated margin, and it's otherwise too close to tell if one is within that margin. Signs are counted likewise. A percentage is null where the mean size is within the margin. Agreement between methods doesn't show that they're right.", "quantities": [{"quantity": "the reaction's energy, in eV", "methods_and_checks": ["Plane-wave PAW DFT. rev-vdW-DF2 made the structures and vibrations, from starts that learned potentials proposed, and r²SCAN+rVV10, optB88-vdW and RPBE are single points on those structures. optB88-vdW is close kin to rev-vdW-DF2, so their agreement shows little, and RPBE has no dispersion, so it binds large fragments too weakly. A star marks what is adsorbed. Each fragment is alone in its cell on a clean face, where a film that grows is crowded and rough. Energies are electronic, with no zero-point energy unless they say so. Against 9 binding energies of H, O and small molecules on Ru, Rh and Ir, derived from measurements, the mean absolute error was 0.33 eV (29% of the mean size) in rev-vdW-DF2, 0.49 (43%) in r²SCAN+rVV10, 0.33 (29%) in optB88-vdW and 0.29 (25%) in RPBE. In rev-vdW-DF2, all of them were too strong. RPBE's error is mostly that of NH₃ and two alkanes, which it binds too weakly or not at all. In rev-vdW-DF2, 7 differences between them of over 0.2 eV (0.61 on average) were 25% off, and 100% had the right sign. So rev-vdW-DF2 missed our pass mark (0.2 eV and 25%, with differences under 50% off and 85% right in sign). Trends between faces are barely tested. No measured case had a halogen, a precursor or a large ligand, or was on Mo or a compound. In all 26 whole reactions that were checked against tabulated enthalpies (of metal halides, carbonyls and RuO₄), all four methods put the way from the gaseous precursor to the film too far uphill, by a mean 1.6 to 1.9 eV a molecule (47% to 57% of the mean size). Their spread doesn't show this error, and how it's shared among the steps is unknown."], "members": [{"member": "D0₂₃-ZrAl₃(110)", "rev-vdW-DF2": 2.03, "r²SCAN+rVV10": 2.2, "optB88-vdW": 2.13, "RPBE": 1.84}, {"member": "ZrSi₂(021)", "rev-vdW-DF2": 1.84, "r²SCAN+rVV10": 2.0, "optB88-vdW": 1.89, "RPBE": 1.69}], "agreement": {"margin": 0.05, "all methods but RPBE": {"on_each_member's_sign": {"agree": 2, "disagree": 0}, "on_each_pair's_order": {"agree": 1, "disagree": 0}}, "all methods": {"on_each_member's_sign": {"agree": 2, "disagree": 0}, "on_each_pair's_order": {"agree": 1, "disagree": 0}}, "r²SCAN+rVV10 against rev-vdW-DF2": {"on_each_member's_sign": {"agree": 2, "disagree": 0}, "on_each_pair's_order": {"agree": 1, "disagree": 0}, "mean_difference": 0.165, "mean_absolute_difference_as_percent_of_the_mean_size": 8.5, "mean_absolute_difference_in_changes_between_members_as_percent_of_their_mean_size": 5.3}, "optB88-vdW against rev-vdW-DF2": {"on_each_member's_sign": {"agree": 2, "disagree": 0}, "on_each_pair's_order": {"agree": 1, "disagree": 0}, "mean_difference": 0.075, "mean_absolute_difference_as_percent_of_the_mean_size": 3.9, "mean_absolute_difference_in_changes_between_members_as_percent_of_their_mean_size": 26.3}, "RPBE against rev-vdW-DF2": {"on_each_member's_sign": {"agree": 2, "disagree": 0}, "on_each_pair's_order": {"agree": 1, "disagree": 0}, "mean_difference": -0.17, "mean_absolute_difference_as_percent_of_the_mean_size": 8.8, "mean_absolute_difference_in_changes_between_members_as_percent_of_their_mean_size": 21.1}}}, {"quantity": "the barrier, as the rise from the reactants to the highest of them, the top and the products, in eV", "methods_and_checks": ["Plane-wave PAW DFT. rev-vdW-DF2 made the structures and vibrations, from starts that learned potentials proposed, and r²SCAN+rVV10, optB88-vdW and RPBE are single points on those structures. optB88-vdW is close kin to rev-vdW-DF2, so their agreement shows little, and RPBE has no dispersion, so it binds large fragments too weakly. A star marks what is adsorbed. Each fragment is alone in its cell on a clean face, where a film that grows is crowded and rough. Energies are electronic, with no zero-point energy unless they say so. Against 15 barriers of small molecules on Ru, Rh, Ir and NiAl, derived from measurements (three are those of functionals that match molecular beams, one of them RPBE), the mean absolute error was 0.41 eV (46% of the mean size) in rev-vdW-DF2, 0.50 (55%) in r²SCAN+rVV10, 0.35 (39%) in optB88-vdW and 0.16 (18%) in RPBE. On average rev-vdW-DF2 put the 7 from the gas 0.56 eV (77%) too low, the 5 splittings on the surface 0.29 eV (31%) too low and the 3 recombinations 0.28 eV (22%) too high. In rev-vdW-DF2, 29 differences between them of over 0.2 eV (0.87 on average) were 58% off, and 86% had the right sign. So rev-vdW-DF2 missed our pass mark (0.2 eV and 25%, with differences under 50% off and 85% right in sign). RPBE met it. Trends between faces are barely tested. No measured case had a halogen, a precursor or a large ligand, or was on Mo or a silicide. In all 26 whole reactions that were checked against tabulated enthalpies (of metal halides, carbonyls and RuO₄), all four methods put the way from the gaseous precursor to the film too far uphill, by a mean 1.6 to 1.9 eV a molecule (47% to 57% of the mean size). Their spread doesn't show this error, and how it's shared among the steps is unknown."], "members": [{"member": "D0₂₃-ZrAl₃(110)", "rev-vdW-DF2": 2.31, "r²SCAN+rVV10": 2.43, "optB88-vdW": 2.41, "RPBE": 2.2}, {"member": "ZrSi₂(021)", "rev-vdW-DF2": 2.07, "r²SCAN+rVV10": 2.25, "optB88-vdW": 2.11, "RPBE": 1.79}], "agreement": {"margin": 0.05, "all methods but RPBE": {"on_each_member's_sign": {"agree": 2, "disagree": 0}, "on_each_pair's_order": {"agree": 1, "disagree": 0}}, "all methods": {"on_each_member's_sign": {"agree": 2, "disagree": 0}, "on_each_pair's_order": {"agree": 1, "disagree": 0}}, "r²SCAN+rVV10 against rev-vdW-DF2": {"on_each_member's_sign": {"agree": 2, "disagree": 0}, "on_each_pair's_order": {"agree": 1, "disagree": 0}, "mean_difference": 0.15, "mean_absolute_difference_as_percent_of_the_mean_size": 6.8, "mean_absolute_difference_in_changes_between_members_as_percent_of_their_mean_size": 25.0}, "optB88-vdW against rev-vdW-DF2": {"on_each_member's_sign": {"agree": 2, "disagree": 0}, "on_each_pair's_order": {"agree": 1, "disagree": 0}, "mean_difference": 0.07, "mean_absolute_difference_as_percent_of_the_mean_size": 3.2, "mean_absolute_difference_in_changes_between_members_as_percent_of_their_mean_size": 25.0}, "RPBE against rev-vdW-DF2": {"on_each_member's_sign": {"agree": 2, "disagree": 0}, "on_each_pair's_order": {"agree": 1, "disagree": 0}, "mean_difference": -0.195, "mean_absolute_difference_as_percent_of_the_mean_size": 8.9, "mean_absolute_difference_in_changes_between_members_as_percent_of_their_mean_size": 70.8}}}]}